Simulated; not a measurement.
{"formula": "SnO2", "space_group": "P4_2/mnm", "property": "point defect", "of": {"defect": "Ta on Sn's site"}, "method": {"name": "HSE06 supercell at one k-point, with the atoms relaxed from where r²SCAN left them after a search in PBEsol, and corrected for its size, with r²SCAN's changes of energy in a larger supercell of 144 atoms", "program": "VASP 6.6.1, with our DFT code for the band gap and the permittivities, and pydefect 0.10.1 for the correction", "known_error": "Twenty donors' levels were 0.13 eV from measured ones on average, but the eight deeper than 0.1 eV were 0.3 off and the worst 1.2; those tests had no larger supercell and no relaxation in the hybrid. This method failed a later check on impurities of many sorts, though it would have passed without the cases in Ge. It missed 11 of 52 measured levels, and we allowed at most a fifth. With each missed one put at a band edge, it was off by 17% of the gap on average, and a guess of mid-gap by 24%. That leaves out 54 more, which it hadn't settled or hadn't been run for. Of the 33 in hosts other than Ge it missed 2, and was off by 9%, against that guess's 24%."}, "notes": ["Charges from +1 to −1 were calculated, in a supercell of 72 atoms whose images lie 9.5 Å apart. There, at one mean-value k-point, away from Γ, VASP relaxed ten defect structures with PBEsol, and then, with r²SCAN, the best at each charge that the defect held. A relaxation stops, often at its first step in the second functional, once it is predicted to gain under 4 meV more in the first or 8 meV in the second, and that gain is counted. One that runs out of steps may have up to 50 meV left. The size correction (after Kumagai and Oba) uses a static permittivity of 9.6 to 11.9 by axis.", "Only the nearest neighbours are listed, so longer bonds may be left out.", "Spin–orbit coupling is left out, though it is strong in the 5d shell of Ta, so any level or spin that involves that shell is less sure.", "The remaining notes are on the crystal's structure and ground state.", "The gap of an oxide of Zn, Cd, In or tetravalent Sn in r²SCAN is often half the real one."], "caution": "Some of these results are doubtful; see the notes after them.", "structure": {"cell": {"a": 4.76, "c": 3.201}, "sites": [["Sn", "2a", 0, 0, 0], ["O", "4f", 0.3059, 0.3059, 0]], "relaxed_in": "r²SCAN", "starting_structure": "a measured one from the Crystallography Open Database"}, "values": {"host_band_gap_eV": 2.84, "stable_charges": [1, 0], "further_charges_may_be_stable": true, "transition_levels": [{"charges": "+1/0", "above_valence_band_eV": 2.81, "below_conduction_band_eV": 0.03, "kind": "shallow donor"}]}, "ground_state": {"method": "r²SCAN", "program": "our DFT code", "energy_above_hull_meV_per_atom": 0, "magnetic_order": "none"}, "notes_on_the_results": {"notes": ["VASP then relaxed the perfect cell and two of the defect's structures in HSE06, on the same lattice. The perfect cell's atoms hardly moved. The valence-band top is the perfect cell's highest level, moved by r²SCAN's step from its k-point to the true top, and the gap of 2.8 eV is HSE06's by our DFT code. These values leave out spin–orbit coupling, which hardly changes the ground state's gap.", "With r²SCAN, VASP also relaxed the states that are stable or nearly so in a larger supercell, of 144 atoms whose images lie 13.5 Å apart, and corrected them likewise. That changed their energies by +0.03 eV at +1. HSE06 wasn't run in that cell, and its energies at those charges are given the same changes.", "As the Fermi level rises through the gap, the defect's charge goes from +1 to 0. (+1/0) is shallow: no deeper state of its electron was found, and a hydrogen-like model with a calculated band mass of 0.22 free-electron masses binds it by roughly 0.025 eV. No negative state was found to be stable in the gap.", "Counting from the valence-band top, the study from r²SCAN's energies, in the same gap, has (+1/0) shallow, about 0.025 eV from the conduction-band bottom by a hydrogen-like model.", "At a charge of +1, it has 6 O at 2.00 Å, where Sn had 6 O at 2.06 Å.", "In HSE06 some of the charge is in a band at a charge of 0, so that state is left out.", "The defect's own relaxation in HSE06 gained 0.00 eV at +1.", "Where Ta has a partly filled d or f shell, its levels are less sure, since its starting structures and spins come from semilocal functionals, and a hybrid too can misplace such a shell. At a charge of −1 the extra electrons spread widely from each of the search's usual starting structures that settled in PBEsol, whose conduction band lies too low. So four distorted starting structures were relaxed again at a k-point where that band lies 1.65 eV higher. None gave a settled structure with those electrons localised in the gap. A DX centre isn't ruled out.", "These further numbers aren't settled. A state at a charge of 0 isn't counted, since some of the charge is in a band. If it is counted, then by HSE06's own states, at +1 and 0, (+1/0) lies 0.74 eV inside the conduction band. The energy of so spread an electron depends on the cell. At its one k-point, the perfect crystal's lowest empty level lies 1.02 eV above the conduction-band bottom, and the electron gains up to 0.15 eV by exchange with itself.", "A shallow level's depth isn't the hybrid's own, since the model takes its mass and permittivity from the study in r²SCAN. HSE06 often makes so wide a gap too narrow, by a few tenths of an eV or, in the widest, by over 2 eV, so levels may lie further from one edge or both than is given, and one just inside the true gap may be missed.", "The functionals r²SCAN, HSE06 and DD-RSH-CAM agree that this defect can turn positive (a donor level), and that it is stable at a charge of +1 and 0. A level counts here however deep it is, and needn't dope the crystal. Further charges may be stable in each. The one level that can be compared is (+1/0): r²SCAN, HSE06 and DD-RSH-CAM make it shallow by the same hydrogen-like model, and differ by under 1% of the gap. These results aren't independent: each hybrid starts from r²SCAN's structures and spins and tries no other charge, and r²SCAN takes HSE06's band edges.", "Across a series of dopants on Sn's site in this crystal, r²SCAN, HSE06 and DD-RSH-CAM only partly agree on the trend of the levels that all three give as values. Among 12 dopants, 15 pairs of those levels have the same charges and lie at least 5% of the gap apart in some functional, and all three put 10 of these pairs in the same order. That leaves out any level that one of them doesn't settle, on which they may agree less. On whether a dopant can turn positive, negative, both or neither anywhere in the gap, they agree for 8 of the 12 whose stable charges all three give."]}, "run_times": {"this_property": ["Our DFT code, r²SCAN single point (6 atoms, 175 k-points): 2 s on 4 vCPUs (AMD EPYC).", "Our DFT code, HSE06 single point (6 atoms, 175 k-points): 9 s on 16 vCPUs (AMD EPYC).", "Our DFT code, r²SCAN single point with band energies (6 atoms, 250 k-points, bands at 4 k-points): 5 s on 4 vCPUs (AMD EPYC).", "Our DFT code, r²SCAN DFPT Γ-point phonons, permittivity and Born charges with their ground state (6 atoms, 192 k-points, further k-points of its own for the field's response): 4 s on one H100 GPU.", "pydefect, finite-size charge corrections, 13 runs: 2 to 3 s each on 4 vCPUs (AMD EPYC), summing to 32 s.", "Its runs, timed or not, include those on the perfect crystal, and the semilocal search for the defect's structures."]}}